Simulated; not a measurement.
{"formula": "C3H5KO4", "space_group": "P2_1/c", "property": "effective masses", "method": {"name": "r²SCAN+rVV10 without spin–orbit coupling or phonons, as the bare bands' conductivity masses, averaged over each edge's carriers at 300 K", "program": "The DFT code and BoltzTraP2 26.3.1"}, "notes": ["A carrier's mass is the harmonic mean over directions.", "The distance to the next band is the least at one k-point, among the states within 0.1 eV of the edge.", "Coordinates of k are in the reciprocal axes of the conventional cell.", "The remaining notes are on the crystal's structure and ground state.", "The gap in r²SCAN+rVV10 is typically 20 to 30% too narrow, by our tests."], "caution": "Some of these results are doubtful; see the notes after them.", "structure": {"cell": {"a": 4.683, "b": 10.43, "c": 10.642, "beta": 105.01}, "sites": [["K", "4e", 0.2084, 0.0076, 0.3542], ["H", "4e", 0.0549, 0.2315, 0.7767], ["H", "4e", 0.1814, 0.04, 0.9742], ["H", "4e", 0.2641, 0.7415, 0.0785], ["H", "4e", 0.376, 0.079, 0.856], ["H", "4e", 0.3699, 0.6461, 0.4156], ["C", "4e", 0.2538, 0.1187, 0.9223], ["C", "4e", 0.2847, 0.2311, 0.6072], ["C", "4e", 0.4591, 0.2057, 0.0209], ["O", "4e", 0.0033, 0.6836, 0.6512], ["O", "4e", 0.1657, 0.1919, 0.1704], ["O", "4e", 0.2693, 0.1114, 0.6097], ["O", "4e", 0.4075, 0.6987, 0.0397]], "relaxed_in": "r²SCAN+rVV10", "starting_structure": "a measured one from the Crystallography Open Database"}, "values": {"electron_mass_mₑ": 4.9, "electron_masses_by_direction_mₑ": {"along b": 3.8, "at 25° from a": 4.0, "at 15° from [101]": 10}, "electron_density_of_states_mass_mₑ": 7.0, "effective_density_of_conduction_states_at_300_K_per_cm3": 4.6e+20, "conduction_bottom_at": "near k = (0.49, 0.31, −0.04)", "distance_to_the_next_conduction_band_eV": 0.0, "hole_mass_mₑ": 18, "hole_masses_by_direction_mₑ": {"at 9° from [10−1]": 10, "along b": 25, "at 30° from the normal to the bc plane": 31}, "hole_density_of_states_mass_mₑ": 18, "effective_density_of_valence_states_at_300_K_per_cm3": 1.9e+21, "valence_top_at": "near k = (0.14, 0, 0)", "distance_to_the_next_valence_band_eV": 0.0}, "ground_state": {"method": "r²SCAN+rVV10", "program": "dft", "energy_above_hull_meV_per_atom": 143, "magnetic_order": "none"}, "notes_on_the_results": {"notes": ["The remaining notes are on the crystal's structure and ground state.", "Its volume ends 5% smaller than in the measured structure from which it began."], "on_the_method": {"known_error": "We have no test on bands as narrow as its electrons' and holes', whose masses depend strongly on the functional, and whose real carriers often hop as small polarons."}}, "run_times": {"this_property": ["r²SCAN+rVV10 single point with band energies, 7 runs (52 atoms, 20 k-points): from 9 s (bands at 2 k-points) to 68 s (bands at 320 k-points) on 16 vCPUs (AMD EPYC), summing to 4.2 min.", "BoltzTraP2, band interpolation and Boltzmann transport (52 atoms, 16 bands, 537 irreducible k-points): 25 s on 4 vCPUs (AMD EPYC).", "Together these used 68 vCPU-minutes."]}}